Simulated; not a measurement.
{"material": "amorphous C₆₉Si₂₂H₉ at 2.725 g/cm³", "family": "covalent amorphous films", "design": {"base": "C", "second": "Si", "second_percent": 22, "third": "H", "third_percent": 9, "fourth": null, "fourth_percent": 0, "packing": 98}, "nominal_atomic_percent": {"C": 69.0, "H": 9.0, "Si": 22.0}, "method": "One cell of this glass, which learned potentials quenched from the melt and DFT then relaxed. One cell's values scatter about the glass's. Springs hindered gas molecules from forming while it was hot, and where there is Si they also hinder any O from bonding to C or H. The density is an input. So fast a quench leaves far more dangling bonds than a real film has, and the composition may really crystallise or unmix. VASP then calculated the cells in r²SCAN+rVV10 at one k-point, without spin. A cell counts as relaxed if no force is over 0.15 eV/Å. A learned potential proposes how the ions follow a strain or a field, and directions in which it slides are pinned. That can leave one cell's modulus a fifth too high. The moduli are Voigt's averages, an upper bound. Neighbours are counted within 0.4 Å of the sum of their covalent radii but not across four-membered rings, and their means are over the atoms other than hydrogen. The mean bond length averages each kind of bond's median, and leaves out bonds to hydrogen. The formation energy is from the elements' crystals and molecules, whose runs had their own cutoff and k-meshes, with no correction. The electrons' responses are plain r²SCAN's. The spectrum is of independent electrons on a finer mesh, with the empty bands raised by HSE06's shift. The index is at 633 nm, from ε∞ in a finite field, with that spectrum's dispersion. A defect's absorption can pull a cell's index below √ε∞.", "check_against_measurements": {"summary": "Against measurements on deposited films, at their measured densities, this method's mean error, and its root-mean-square error in a change, were: Young's modulus 15% high and 31% (9 cases, and 4 with no value); index 31% high and 76% (10 cases, and 7 with no value); dielectric constant κ 4% low and 23% (13 cases, and 1 with no value). Over amorphous materials of all sorts, they were 1% high and 2% for 50 bond lengths, and 1% high and 13% for 53 coordination numbers. The index did no better than predicting no change. No formation energy or thermal conductivity was compared.", "properties": {"Young's modulus": {"bar": "missed, with an error in a change of 31%, against a bar of 22% and 143% for predicting no change", "least_change_taken_as_resolved": "37%"}, "dielectric constant κ": {"bar": "missed, with an error in a change of 23%, against a bar of 15% and 40% for predicting no change", "least_change_taken_as_resolved": "27%"}, "mean bond length": {"bar": "missed, with an error in a change of 2.7% among films, against a bar of 2% and 22% for predicting no change", "least_change_taken_as_resolved": "4%"}, "mean coordination number": {"bar": "missed, with an error in a change of 13% (15% among films), against a bar of 10% and 69% for predicting no change", "least_change_taken_as_resolved": "17%"}}, "failed": {"refractive index": "an error in a change of 76%, against a bar of 3.5% and 18% for predicting no change"}}, "atoms_in_the_cell": {"C": 76, "H": 10, "Si": 24}, "density_g_per_cm3": 2.725, "youngs_modulus_gpa": 293.54, "mean_coordination": 3.64, "mean_bond_length_angstrom": 1.722, "formation_energy_ev_per_atom": 0.474, "pressure_gpa": 5.389, "bulk_modulus_gpa": 191.49, "shear_modulus_gpa": 117.934, "hse06_gap_between_levels_at_gamma_ev": 0.231, "failures": ["It gave no response to a field. Its gap in r²SCAN is under 0.25 eV, which is too narrow for a finite field."], "structure_from_the_learned_potential": {"cubic_cell_side_angstrom": 9.91, "positions_angstrom": {"C": [[5.779, 1.555, 4.342], [6.87, 4.242, 8.391], [5.942, 3.133, 6.368], [9.152, 7.193, 2.736], [5.212, 9.451, 5.74], [6.151, 0.095, 4.333], [9.739, 8.992, 9.032], [9.435, 2.819, 7.256], [5.1, 7.072, 8.609], [2.235, 0.89, 8.084], [4.461, 7.746, 7.425], [1.697, 2.089, 2.181], [5.136, 7.908, 6.114], [8.205, 4.846, 8.05], [3.017, 0.172, 2.921], [7.334, 7.601, 4.295], [2.826, 8.568, 8.95], [0.745, 3.036, 2.568], [2.495, 9.889, 9.166], [3.995, 6.592, 9.65], [3.053, 9.667, 1.584], [1.354, 4.213, 0.505], [3.506, 9.316, 3.988], [7.619, 0.199, 4.847], [7.884, 6.745, 3.311], [2.924, 5.58, 9.304], [2.273, 7.359, 6.678], [7.819, 9.159, 1.94], [5.97, 0.235, 6.938], [2.537, 0.558, 0.541], [0.509, 5.06, 7.149], [1.644, 3.023, 4.749], [1.654, 5.522, 0.069], [3.298, 1.976, 7.951], [6.471, 2.875, 7.785], [3.347, 4.441, 8.528], [7.873, 7.751, 7.254], [3.276, 2.444, 6.509], [0.463, 4.054, 1.622], [6.334, 2.021, 5.505], [3.886, 0.076, 5.2], [8.197, 1.57, 9.651], [3.394, 7.87, 0.098], [8.287, 8.745, 4.546], [2.045, 1.875, 0.84], [2.039, 3.047, 0.03], [5.89, 8.126, 9.322], [0.152, 7.506, 9.035], [1.616, 4.544, 6.568], [1.004, 0.935, 7.499], [3.277, 1.343, 5.431], [4.152, 4.714, 7.276], [9.789, 9.856, 7.763], [7.185, 0.968, 6.18], [8.918, 8.762, 2.981], [9.301, 4.227, 7.488], [8.002, 6.354, 0.534], [2.374, 1.356, 3.175], [3.136, 8.03, 7.61], [2.901, 3.171, 8.82], [0.025, 9.835, 2.977], [3.793, 7.895, 3.552], [4.403, 3.519, 6.312], [7.794, 2.562, 0.554], [0.726, 2.254, 6.915], [9.298, 6.361, 1.343], [1.794, 3.095, 6.277], [8.274, 4.481, 2.734], [0.272, 2.934, 4.036], [9.361, 4.946, 1.89], [0.668, 6.739, 0.437], [3.711, 8.483, 1.277], [6.839, 5.737, 1.21], [4.66, 7.876, 2.252], [7.207, 5.561, 2.737], [2.434, 1.847, 4.446]], "H": [[2.821, 7.501, 3.215], [0.882, 9.589, 3.6], [5.324, 0.98, 9.578], [4.261, 3.857, 5.278], [5.324, 3.487, 0.396], [6.436, 7.797, 0.285], [0.384, 0.159, 1.977], [1.243, 7.469, 1.009], [5.202, 8.898, 9.659], [5.052, 1.354, 1.795]], "Si": [[4.961, 6.161, 1.359], [5.195, 1.509, 8.212], [4.019, 4.304, 2.461], [2.987, 5.714, 6.167], [8.092, 1.681, 7.719], [5.733, 5.106, 3.814], [8.945, 1.343, 3.764], [4.468, 6.743, 4.789], [6.277, 8.802, 2.852], [8.374, 6.613, 8.663], [2.282, 4.743, 3.963], [0.69, 6.878, 7.393], [1.274, 8.108, 5.303], [0.48, 6.304, 4.043], [9.055, 4.403, 4.457], [6.703, 4.022, 0.274], [6.758, 6.996, 6.003], [7.0, 4.545, 5.591], [6.975, 9.05, 8.211], [8.386, 9.702, 0.225], [9.25, 8.667, 6.329], [5.397, 2.429, 2.762], [5.724, 5.533, 7.713], [7.7, 2.666, 2.377]]}}, "structure_relaxed_by_dft": {"cubic_cell_side_angstrom": 9.91, "positions_angstrom": {"C": [[5.79, 1.55, 4.328], [6.851, 4.25, 8.391], [5.933, 3.131, 6.374], [9.134, 7.227, 2.708], [5.22, 9.448, 5.754], [6.182, 0.082, 4.349], [9.735, 8.99, 9.031], [9.42, 2.806, 7.227], [5.116, 7.107, 8.646], [2.228, 0.875, 8.072], [4.486, 7.772, 7.452], [1.705, 2.102, 2.17], [5.136, 7.909, 6.117], [8.193, 4.819, 8.053], [3.026, 0.183, 2.92], [7.398, 7.584, 4.357], [2.822, 8.56, 8.938], [0.756, 3.074, 2.549], [2.467, 9.877, 9.156], [4.008, 6.59, 9.65], [3.02, 9.651, 1.583], [1.321, 4.198, 0.457], [3.529, 9.337, 3.983], [7.639, 0.196, 4.858], [7.887, 6.75, 3.319], [2.932, 5.578, 9.315], [2.299, 7.35, 6.641], [7.803, 9.187, 1.933], [5.96, 0.228, 6.945], [2.508, 0.537, 0.537], [0.483, 5.056, 7.113], [1.633, 3.016, 4.753], [1.654, 5.532, 0.058], [3.291, 1.967, 7.947], [6.451, 2.864, 7.802], [3.346, 4.435, 8.532], [7.88, 7.739, 7.278], [3.281, 2.449, 6.51], [0.42, 4.045, 1.56], [6.329, 2.012, 5.499], [3.893, 0.081, 5.206], [8.208, 1.587, 9.672], [3.391, 7.871, 0.093], [8.318, 8.748, 4.565], [2.023, 1.858, 0.83], [2.013, 3.031, 0.005], [5.939, 8.124, 9.371], [0.159, 7.495, 9.025], [1.607, 4.515, 6.605], [0.989, 0.923, 7.489], [3.291, 1.353, 5.425], [4.144, 4.718, 7.288], [9.773, 9.87, 7.762], [7.169, 0.968, 6.193], [8.904, 8.784, 2.973], [9.278, 4.212, 7.461], [8.023, 6.3, 0.544], [2.388, 1.374, 3.168], [3.158, 8.02, 7.602], [2.884, 3.158, 8.807], [0.016, 9.856, 2.95], [3.793, 7.9, 3.552], [4.406, 3.528, 6.319], [7.827, 2.582, 0.59], [0.72, 2.24, 6.913], [9.314, 6.418, 1.363], [1.797, 3.082, 6.284], [8.254, 4.494, 2.712], [0.273, 2.937, 4.038], [9.314, 4.964, 1.816], [0.687, 6.76, 0.441], [3.685, 8.478, 1.281], [6.837, 5.72, 1.222], [4.642, 7.87, 2.261], [7.185, 5.579, 2.74], [2.436, 1.853, 4.443]], "H": [[2.806, 7.509, 3.245], [0.892, 9.6, 3.538], [5.291, 0.942, 9.596], [4.266, 3.87, 5.28], [5.282, 3.492, 0.399], [6.532, 7.781, 0.299], [0.328, 0.194, 1.933], [1.265, 7.499, 1.002], [5.282, 8.903, 9.762], [5.059, 1.256, 1.758]], "Si": [[4.975, 6.172, 1.366], [5.185, 1.498, 8.233], [4.068, 4.305, 2.523], [2.966, 5.681, 6.144], [8.096, 1.668, 7.76], [5.751, 5.136, 3.87], [8.952, 1.36, 3.786], [4.465, 6.771, 4.808], [6.277, 8.825, 2.819], [8.411, 6.574, 8.661], [2.241, 4.742, 3.901], [0.698, 6.891, 7.349], [1.277, 8.136, 5.285], [0.47, 6.337, 4.034], [9.075, 4.409, 4.427], [6.678, 4.001, 0.277], [6.766, 7.01, 6.031], [7.043, 4.499, 5.597], [6.981, 9.066, 8.209], [8.386, 9.728, 0.247], [9.255, 8.674, 6.346], [5.37, 2.353, 2.717], [5.707, 5.555, 7.72], [7.683, 2.674, 2.4]]}}, "run_times": ["melt and quenches on learned NEPs in LAMMPS, and an anneal on PET-MAD-S 1.6, 6 runs (109 to 110 atoms): 4,084 to 6,989 s each on 4 vCPUs (AMD EPYC, Intel Xeon).", "r²SCAN+rVV10 relaxation in VASP, 5 runs (109 to 110 atoms): 399 to 1,020 s each on 16 vCPUs (AMD EPYC).", "r²SCAN response to a field in VASP, with no result, 2 runs: 47 to 3,290 s each on 16 vCPUs (AMD EPYC).", "r²SCAN+rVV10 elastic constants in VASP, 5 runs (109 to 110 atoms): 341 to 798 s each on 16 vCPUs (AMD EPYC, Intel Xeon).", "HSE06 levels in VASP, 3 runs (109 to 110 atoms): 96 to 848 s each on 16 vCPUs (AMD EPYC).", "r²SCAN optical spectrum in VASP, 3 runs (109 to 110 atoms): 223 to 303 s each on 16 vCPUs (AMD EPYC, Intel Xeon).", "r²SCAN response to a field in VASP (109 atoms): 1,704 s on 16 vCPUs (AMD EPYC).", "r²SCAN+rVV10 force constants in VASP (109 atoms): 478 s on 16 vCPUs (AMD EPYC)."]}